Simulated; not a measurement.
{"formula": "CsTaB2O6", "space_group": "Pmn2_1", "property": "surface energy and band edges", "of": {"face": "(1 1 0)", "termination": "BO2, with 2 O at 0.44 Å beneath it as cut"}, "method": {"name": "r²SCAN on a slab, with HSE06 for the band edges that are marked so", "program": "dft", "known_error": "In our tests on ten faces, ionisation energies were on average 0.4 eV off in HSE06 and 0.8 in r²SCAN, and up to 1.1 and 1.7 too low (MgO), and seven faces' affinities 0.3 and 0.4 eV off on average, and up to 0.9 and 1.2; the surface energy is untested."}, "notes": ["The cut breaks 11.9 Cs–O (3.13 to 3.60 Å), 2.4 B–O (1.35 Å) and 2.4 Ta–O (2.04 Å) bonds per nm², for the two new faces together.", "The slab is bare and stoichiometric. A learned potential (PET-OMat) chose its cut and starting positions, from which r²SCAN relaxed it, with its middle held. A reconstruction may have been missed.", "The values leave out spin–orbit coupling.", "The remaining notes are on the crystal's structure and ground state.", "In a wide-gap oxide of Ti, V, Nb, Ta, Mo or W, the gap in r²SCAN is typically 0 to 15% below the measured edge of absorption, by our tests."], "caution": "Some of these results are doubtful; see the notes after them.", "structure": {"cell": {"a": 7.606, "b": 3.91, "c": 9.834}, "sites": [["Cs", "2a", 0, -0.0164, 0], ["Ta", "2a", 0, 0.5592, 0.3852], ["B", "4b", 0.1626, 0.4938, 0.6741], ["O", "2a", 0, 0.0382, 0.3827], ["O", "2a", 0, 0.4806, 0.7402], ["O", "4b", 0.1756, 0.5334, 0.5378], ["O", "4b", 0.1914, 0.5368, 0.2517]], "relaxed_in": "r²SCAN", "starting_structure": "a measured one from the Crystallography Open Database", "slab": {"atoms": 100, "thickness_A": 17.4, "surface_cell": {"a": 8.55, "b": 9.83, "gamma": 90.0}}}, "values": {"surface_energy_J_per_m2": 0.86, "ionisation_energy_eV": 6.28, "electron_affinity_eV": 2.32, "ionisation_energy_hse06_eV": 7.03, "electron_affinity_hse06_eV": 2.06, "gap_at_face_eV": 3.96, "tensile_surface_stress_averaged_over_directions_N_per_m": -0.5, "outer_atoms_move_out_from_slab_middle_A": {"O": {"least": -0.46, "greatest": 0.54}, "B": 0.11}}, "ground_state": {"method": "r²SCAN", "program": "dft", "energy_above_hull_meV_per_atom": 0, "magnetic_order": "none"}, "notes_on_the_results": {"notes": ["Relaxing forms new B–O bonds of 1.42 Å in place of severed ones.", "It moves B atoms by up to 1.8 Å, so the values are of a face that has rearranged, and may no longer end as it was cut.", "The surface stress isn't converged with thickness: a thinner slab gives 0.0 N/m.", "Another cut of this face gives 0.89 J/m²."]}, "run_times": {"this_property": ["The learned potential PET-OMat, first guess at the structure, which DFT may not use (20 atoms): 8 s on 4 vCPUs (Intel Xeon).", "The learned potential PET-OMat, screening and relaxations of candidate slabs, 3 runs (at most 128 atoms): from 6.4 min (1 face) to 16 min (13 faces) on 16 vCPUs (AMD EPYC), summing to 29 min.", "r²SCAN relaxation in a fixed cell (60 atoms, 6 k-points, cell with vacuum, 9 steps): 62 s on 16 vCPUs (AMD EPYC).", "r²SCAN single point, 2 runs: 23 s (20 atoms, 63 k-points) and 81 s (60 atoms, 9 k-points, cell with vacuum) on 4 vCPUs (Intel Xeon).", "r²SCAN relaxation in a fixed cell, 7 runs (cell with vacuum): from 34 s (40 atoms, 10 k-points, 7 steps) to 87 s (100 atoms, 4 k-points, 11 steps) on 16 vCPUs (AMD EPYC), summing to 7.0 min.", "r²SCAN single point, 9 runs (cell with vacuum): from 15 s (40 atoms, 18 k-points) to 42 s (100 atoms, 9 k-points) on 16 vCPUs (AMD EPYC), summing to 4.0 min.", "r²SCAN single point, 4 runs: from 17 s (20 atoms, 72 k-points) to 39 s (60 atoms, 4 k-points, cell with vacuum) on 4 vCPUs (AMD EPYC), summing to 1.8 min.", "r²SCAN single point with band energies, 4 runs (cell with vacuum): from 58 s (60 atoms, 18 k-points, bands at 21 k-points) to 97 s (100 atoms, 9 k-points, bands at 14 k-points) on 16 vCPUs (AMD EPYC), summing to 5.5 min.", "r²SCAN single point with band energies, 2 runs (20 atoms, bands at 1 k-point): 11 s (20 k-points) and 13 s (32 k-points) on 4 vCPUs (AMD EPYC).", "HSE06 single point with band energies (20 atoms, 20 k-points, bands at 3 k-points): 13 s on 16 vCPUs (AMD EPYC 9R45).", "HSE06 single point, 4 runs (cell with vacuum): from 70 s (40 atoms, 8 k-points) to 79 s (60 atoms, 4 k-points) on 16 vCPUs (AMD EPYC), summing to 5.0 min.", "Together these used 14 vCPU-hours.", "These runs were for 4 cuts of its faces together."]}}